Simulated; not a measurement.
{"formula": "Cu3ZnNi4O12", "space_group": "Im-3", "property": "magnetic ground state among collinear orders", "method": {"name": "r²SCAN+U (U = 2.4 eV on Ni)", "program": "dft", "known_error": "On oxides and halides with a U in our tests, it told rightly whether a magnet has a net moment or is an antiferromagnet in 158 of 184, missed measured ordered moments by 0.3 μB on average, and gave an order to 10 of 11 that really have none. Its competing phases and elements may have used any of our builds. Put on one zero, their energies agreed within 0.13 meV per atom in nine of ten, but about one magnetic run in fifty ended in another state."}, "notes": ["The moments are spins alone, and a site's is that within a sphere whose radius is about 0.4 of its atom's shortest bond.", "The polarisation is averaged over about 0.1 eV.", "r²SCAN binds monovalent Cu in oxides too weakly against divalent Cu and the metal, by about 0.1 eV for each Cu atom in our test against measurement. So it makes Cu₂O unstable against CuO and Cu, though the real one is stable."], "caution": "Some of these results are doubtful; see the notes after them.", "values": {"magnetic_order": "ferromagnetic", "kind_of_order_is_decided_in_this_method": true, "net_moment_μB_per_formula_unit": 3.0, "magnetisation_T": 0.19, "site_moments_μB": {"Ni": 1.0, "O": -0.1}, "spin_polarisation_at_fermi_level_percent": 100, "whole_band_gap_of_the_insulating_spin_eV": 1.06, "list_of_orders": [{"order": "parallel spins", "energy_meV_per_magnetic_atom": 0}, {"order": "spins opposed in 1/6 of the Ni–Ni pairs at 3.56 Å and 1/3 at 5.03 Å", "energy_meV_per_magnetic_atom": 44}, {"order": "spins opposed in 1/3 of the Ni–Ni pairs at 3.56 Å and half at 5.03 Å", "energy_meV_per_magnetic_atom": 89}, {"order": "spins opposed in 1/3 of the Ni–Ni pairs at 3.56 Å and 2/3 at 5.03 Å", "energy_meV_per_magnetic_atom": 95}, {"order": "spins opposed in all of the Ni–Ni pairs at 3.56 Å and none at 5.03 Å (0.8 μB on Ni)", "energy_meV_per_magnetic_atom": 309}]}, "structure": {"cell": {"a": 7.115}, "sites": [["Cu", "6b", 0, 0.5, 0.5], ["Zn", "2a", 0, 0, 0], ["Ni", "8c", 0.25, 0.25, 0.25], ["O", "24g", 0, 0.1719, 0.3074]], "relaxed_in": "r²SCAN+U (U = 2.4 eV on Ni)", "starting_structure": "a calculated one from the Alexandria database"}, "ground_state": {"method": "r²SCAN+U", "program": "dft", "energy_above_hull_meV_per_atom": 121}, "notes_on_the_results": {"notes": ["By their coarse meshes of k-points, the list's energies can be several meV off.", "This is the lowest state found from 12 collinear starts. The list's distances and energies, per Ni, are from rougher runs with fewer k-points, on the structure relaxed from parallel spins. With the two compared states relaxed and with the full k-points, the best other state of short period (spins opposed in 1/3 of the pairs at 3.56 Å and 2/3 at 5.03 Å) lies 88 meV per Ni higher. An order that turns over less often, as with two layers up and two down, or unevenly, as with one spin in four, lies closer to parallel spins, at +43 meV per Ni with the full k-points, but isn't counted as the best other state. The list leaves out further states, from +206 up.", "The electrons with a U may settle in several states, and this is the lowest that a search found in this cell.", "It is a half-metal, with its gap in the minority spin.", "The crystal comes out as a metal with its U, which suits insulators: a U favours moments, and an order of charges or orbitals that would open a gap can be missed."]}}